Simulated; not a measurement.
{"film": "amorphous In–Ga–Zn oxide (In:Ga:Zn = 2:1:3)", "atoms_in_a_cell": {"In": 24, "Ga": 12, "Zn": 36, "O": 90}, "method": "Plane-wave PAW calculations in our DFT code, on periodic amorphous cells of about 72 metal atoms, which a learned potential quenched and r²SCAN relaxed. The other methods are single points there, and the nuclei are at rest. DD-PBE0 has 1/ε∞ of exact exchange, and HISS is a double range-separated hybrid. DD-RSH-CAM has Thomas and Fermi's range here, counting the d shells, which isn't fitted to ε(q) as the published method's is. In the gaps that share is 0.26 and that range 1.29 Å⁻¹, while for ε∞ DD-PBE0's share is 1.11 over r²SCAN's ε∞ of the cell. The structures are from the one k-point (¼, ¼, ¼), and the levels and masses from a 2×2×2 mesh that includes Γ. Permittivities are by perturbation theory, with the field on a shifted 2×2×2 mesh. The middle of the smooth cutoff is at 540 eV, or 510 in the hybrids and 570 in TASK, and the ageing's trials were at 330.", "film's_making": "The film is modelled by 7 cubic, periodic and stoichiometric cells of 162 atoms, with no surface and no hydrogen of their own. A learned potential cooled each from a melt, at 10 K/ps from 1,900 to 700 K, at no pressure. 3 more of this film's cells were dropped for beginning to crystallise. r²SCAN relaxed the cells to zero pressure, though a cube keeps a shear stress of about 1 GPa, and aged them: it put a vacancy (neutral, and +2) or a proton at each O, or a hydride beside each metal atom, relaxed, undid that and relaxed again, and kept any form that was over 0.04 eV lower with no O–O or metal–metal bond. A wider search can still find lower ones. A sputtered or ALD film isn't made so, and its structure may differ.", "definitions": "The gap is from the highest filled level to the lowest empty one. The former is a localised tail state, so it isn't a Tauc gap. An edge's zero is the electrostatic potential within 0.5 Å of the O nuclei, less the free atom's, as a mean. It depends on the PAW datasets, so only changes between films in one method mean anything. Those aren't band offsets, since the zero moves with O's neighbours, as a core level does. The mass is the mean of three at the conduction band's minimum, with no carriers. The ions' part is harmonic and at fixed strain, and one soft mode can raise it greatly, so a film's is its cells' median. A metal atom is bonded to each O within 2.65 Å for In, 2.4 for Ga and 2.5 for Zn. The number of atoms that a state is spread over is the inverse of the sum of their shares' squares. Bragg strength is the mean of the three largest |⟨exp(ik·r)⟩|², and crystal-like atoms are counted by Steinhardt's q₆, each for the more ordered of the cations and the anions. A cell that passed 0.35 or 25% was dropped.", "known_errors": "In one cell of InGaZnO₄, Γ alone gave gaps within 0.05 eV (1.1%) of this mesh's in r²SCAN, TASK, HSE06, PBE0, DD-RSH-CAM and G₀W₀, and finer meshes raised r²SCAN's ε∞ by 0.4%. G₀W₀'s gap there, at Γ, was 21% wider from HSE06 than from r²SCAN. Before any ageing, eight cells of InGaZnO₄ that were three times as large had mean gaps at Γ 11 ± 4% narrower in r²SCAN and 7 ± 2% in HSE06 than eight of this size (with standard errors). So the gap isn't converged in size, probably since a larger cell holds a deeper tail state. In r²SCAN those cells were 1.3 ± 0.8% denser, and their mean bonds 0.1 to 0.2% longer. For ten cells drawn at random across the films, r²SCAN in VASP (at 600 eV, with its own PAW datasets) gave gaps at Γ 1.2 to 2.7% narrower than our DFT code's, and pressures of 0.8 to 1.1 GPa, which our DFT code's stiffnesses turn into 0.8 to 1.2% more volume. With harder datasets, at 750 eV and Γ alone, one of them had −0.6 GPa.", "lab_check": "Against measured films, r²SCAN's densities of InGaZnO₄, In₂O₃ and Ga₂O₃ were 2.3% off and the peaks of six bond lengths 0.9% (root mean squares), within our bars of 5 and 2%. Ten measured gaps, of eight compositions from In:Ga:Zn 1:0:1 to Ga₂O₃, were compared with the nearest of ours. On average HSE06's were 21% too narrow, which misses our bar of 15%, r²SCAN's 56%, TASK's 25% and those of G₀W₀ on r²SCAN 6%, while HISS's were 8% too wide, DD-PBE0's 9% and DD-RSH-CAM's 34%. A measured gap is an extrapolated onset, which leaves out the tail states that set these. HSE06's changes with composition were off by 18% of the measured changes (0.14 eV), within our bar of 50%. With no bar set, for InGaZnO₄ and Ga₂O₃ the root of DD-PBE0's ε∞ was 3 to 5% under the refractive index at 620 to 980 nm, and that ε∞ with the ions' part was 1 and 10% over the static permittivity. The masses and edges weren't checked.", "cell": 6, "structure_in_r²SCAN": {"cube's_side_Å": 12.5641, "positions_Å": ["In 9.377 9.217 8.368", "In 8.323 4.801 12.500", "In 8.172 6.685 9.459", "In 2.776 3.761 11.575", "In 6.521 6.948 6.657", "In 5.743 9.264 9.956", "In 4.218 6.165 9.619", "In 9.055 2.779 9.308", "In 7.620 3.422 6.366", "In 7.130 6.622 2.861", "In 1.573 10.098 4.294", "In 1.179 0.835 4.143", "In 9.730 1.556 0.090", "In 3.712 7.880 3.092", "In 0.309 8.912 0.716", "In 0.577 6.954 3.171", "In 3.926 2.562 8.901", "In 3.693 9.202 7.183", "In 11.141 5.535 8.815", "In 6.552 10.741 7.111", "In 0.325 11.025 7.561", "In 5.228 4.155 1.679", "In 2.064 10.201 10.448", "In 7.364 12.536 4.546", "Ga 9.386 6.373 5.974", "Ga 0.146 5.806 6.021", "Ga 8.347 9.177 4.935", "Ga 8.459 3.566 2.989", "Ga 11.590 12.303 1.470", "Ga 1.449 7.705 8.269", "Ga 10.505 6.093 2.285", "Ga 6.503 1.968 11.692", "Ga 4.541 2.060 4.553", "Ga 10.886 9.437 3.072", "Ga 0.896 2.164 0.890", "Ga 3.704 0.691 12.082", "Zn 10.869 3.256 5.797", "Zn 0.883 6.531 11.133", "Zn 9.392 0.471 7.000", "Zn 4.214 11.958 2.684", "Zn 3.020 12.507 6.640", "Zn 11.775 3.333 2.866", "Zn 4.568 12.034 9.543", "Zn 4.110 9.810 0.467", "Zn 6.928 11.436 12.436", "Zn 7.907 8.491 12.194", "Zn 3.181 5.544 6.578", "Zn 6.608 1.155 2.085", "Zn 10.529 7.016 11.543", "Zn 6.548 9.839 2.401", "Zn 11.509 8.614 5.925", "Zn 8.830 11.142 1.843", "Zn 4.842 10.220 4.666", "Zn 6.066 1.316 7.392", "Zn 2.663 6.394 0.873", "Zn 8.113 12.025 9.896", "Zn 2.225 4.228 3.431", "Zn 6.460 4.228 9.507", "Zn 1.788 3.009 6.199", "Zn 10.992 12.287 9.980", "Zn 1.975 11.585 1.139", "Zn 1.497 0.660 9.792", "Zn 5.321 4.887 4.462", "Zn 12.395 1.373 7.579", "Zn 10.246 10.462 11.787", "Zn 12.158 2.807 10.399", "Zn 11.244 11.793 5.077", "Zn 11.834 9.003 9.789", "Zn 5.513 7.098 0.216", "Zn 9.943 1.164 3.569", "Zn 11.488 4.249 12.402", "Zn 1.419 4.306 8.889", "O 5.300 0.600 3.705", "O 3.202 7.082 7.930", "O 7.760 8.724 9.894", "O 9.160 4.840 8.997", "O 5.733 8.772 7.536", "O 8.926 5.569 2.979", "O 3.941 11.930 0.765", "O 2.266 11.811 3.087", "O 1.619 9.295 7.352", "O 6.415 11.302 9.195", "O 0.199 10.811 9.717", "O 1.156 8.190 10.021", "O 4.605 4.099 10.113", "O 9.797 0.239 1.820", "O 6.724 4.203 3.266", "O 4.613 9.960 2.713", "O 0.448 6.233 7.836", "O 7.874 1.704 3.450", "O 8.491 6.706 11.554", "O 7.100 7.806 4.703", "O 1.567 0.233 7.898", "O 4.467 11.091 6.390", "O 6.931 11.752 1.874", "O 7.889 5.319 5.755", "O 10.305 5.596 0.530", "O 5.005 1.253 10.836", "O 6.786 10.506 4.554", "O 9.128 9.859 3.309", "O 11.430 9.369 7.665", "O 11.933 5.250 3.090", "O 0.299 7.409 5.195", "O 7.450 3.428 11.013", "O 11.509 2.509 1.124", "O 9.431 2.543 6.880", "O 3.912 7.922 0.967", "O 0.885 6.925 0.461", "O 0.646 0.328 0.846", "O 9.713 10.770 9.834", "O 2.153 2.542 9.938", "O 9.254 0.751 9.023", "O 2.274 5.464 10.270", "O 5.762 2.261 0.804", "O 0.680 3.460 12.048", "O 2.764 2.042 0.299", "O 5.650 10.146 11.884", "O 12.184 3.691 8.616", "O 5.768 2.578 5.825", "O 1.323 11.648 5.614", "O 0.048 2.269 5.816", "O 8.640 3.130 1.158", "O 6.978 8.222 1.431", "O 11.891 9.996 4.526", "O 9.877 7.904 5.073", "O 8.548 7.292 7.421", "O 6.567 5.552 0.790", "O 1.980 10.001 12.537", "O 12.198 1.104 9.544", "O 1.631 4.862 5.407", "O 5.052 7.496 10.912", "O 1.149 2.682 2.809", "O 10.398 7.523 9.431", "O 3.725 4.886 0.439", "O 10.922 5.281 6.305", "O 7.291 0.103 6.652", "O 11.348 8.822 11.776", "O 3.345 8.914 4.961", "O 8.462 9.997 6.643", "O 10.268 2.937 11.124", "O 11.317 12.349 6.967", "O 11.870 0.275 3.437", "O 2.894 1.556 5.301", "O 5.093 6.323 3.091", "O 11.301 7.804 2.309", "O 10.827 12.341 12.041", "O 2.870 12.227 10.713", "O 6.998 2.801 8.313", "O 6.258 5.991 8.724", "O 11.774 5.620 10.834", "O 2.862 3.847 7.581", "O 9.424 12.498 4.995", "O 7.749 0.558 11.718", "O 1.530 8.791 2.675", "O 3.817 10.037 9.271", "O 11.637 10.431 1.651", "O 8.563 10.230 0.117", "O 10.121 3.106 3.919", "O 2.399 6.068 2.872", "O 4.958 5.744 6.059", "O 4.082 3.534 3.515", "O 4.365 0.776 8.041"], "greatest_shear_stress_from_being_held_cubic_GPa": 1.8}, "network_in_r²SCAN": {"percent_of_atoms_by_their_number_of_bonds": {"In": {"4": 4, "5": 29, "6": 67}, "Ga": {"4": 67, "5": 33}, "Zn": {"4": 72, "5": 28}, "O": {"3": 24, "4": 72, "5": 3}}, "bonds'_quartiles_Å": {"In–O": [2.112, 2.17, 2.248], "Ga–O": [1.844, 1.88, 1.91], "Zn–O": [1.953, 1.995, 2.057]}, "percent_of_linked_polyhedra_that_share": {"a corner": 81, "an edge": 18, "a face": 1}, "radius_of_a_cell's_widest_void_to_the_nuclei_Å": 2.3, "Bragg_strength": 0.21, "percent_of_crystal-like_atoms": 4, "mean_Bader_charges_e": {"In": 1.93, "Ga": 1.94, "Zn": 1.3, "O": -1.29}}, "edge_states_in_HSE06": {"highest_filled": {"atoms_that_it_is_spread_over": 15, "percent_on": {"In": 2, "Ga": 0, "Zn": 18, "O": 80}}, "lowest_empty": {"atoms_that_it_is_spread_over": 147, "percent_on": {"In": 22, "Ga": 7, "Zn": 22, "O": 49}}}, "warnings_on_these_values": ["permittivities: soft_polar_mode"], "values": {"gap, in eV": {"r²SCAN": 1.0, "TASK": 1.85, "HSE06": 2.11, "HISS": 3.0, "DD-PBE0": 2.89, "DD-RSH-CAM": 3.71, "G₀W₀ on r²SCAN": 2.53}, "valence edge against a reference at the O atoms, in eV": {"r²SCAN": -9.95, "TASK": -10.4, "HSE06": -10.79, "HISS": -11.77, "DD-PBE0": -11.27, "DD-RSH-CAM": -12.11}, "conduction edge against a reference at the O atoms, in eV": {"r²SCAN": -8.95, "TASK": -8.55, "HSE06": -8.68, "HISS": -8.77, "DD-PBE0": -8.37, "DD-RSH-CAM": -8.4}, "electron's effective mass, in m₀": {"r²SCAN": 0.209, "TASK": 0.262, "HSE06": 0.237}, "optical permittivity ε∞": {"r²SCAN": 4.37, "DD-PBE0": 3.92}, "ions' part of the static permittivity": {"r²SCAN": 10.6}, "density, in g/cm³": {"r²SCAN": 6.18}, "mean In–O bond, in Å": {"r²SCAN": 2.196}, "mean Ga–O bond, in Å": {"r²SCAN": 1.896}, "mean Zn–O bond, in Å": {"r²SCAN": 2.019}, "mean number of bonds of In": {"r²SCAN": 5.62}, "mean number of bonds of Ga": {"r²SCAN": 4.33}, "mean number of bonds of Zn": {"r²SCAN": 4.28}, "mean number of bonds of O": {"r²SCAN": 3.79}}, "ageing_in_r²SCAN": {"trials": 466, "of_which_lowered_the_cell": 5, "lower_forms_taken": 3, "each_cell's_fall_in_energy_eV": [0.53], "like_trials_afterwards_at_random_sites": 24, "falls_of_over_0.04_eV_in_those": []}, "note_on_the_runs": "A run of the ageing, or of its test, holds dozens to hundreds of relaxations, of which only the longest gives the steps and atoms below. A figure in a warning there is one run's.", "run_times": ["anneals by molecular dynamics, and relaxations with a learned potential, and not DFT, 22 runs (162 atoms): 123 to 1,185 s each on one shared H100.", "r²SCAN relaxation of the atoms and the volume, in our DFT code, 2 runs (162 atoms): 11 to 14 s each on one H200.", "r²SCAN relaxations that age the cell, in our DFT code, 2 runs (161 to 163 atoms): 254 to 1,216 s each on one H200.", "permittivities by perturbation theory, in r²SCAN and then DD-PBE0, in our DFT code (162 atoms): 147 s on one H200.", "single points in r²SCAN, TASK, HSE06, HISS, DD-PBE0, DD-RSH-CAM, with the search for lower states, in our DFT code (162 atoms): 161 s on one H200.", "G₀W₀ on r²SCAN, in our DFT code (162 atoms): 40 s on one H200.", "effective masses by perturbation theory, in r²SCAN, TASK and HSE06, in our DFT code (162 atoms): 20 s on one H200.", "r²SCAN relaxations that test the cell's ageing, in our DFT code (161 atoms): 82 s on one H200."]}